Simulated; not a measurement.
{"formula": "La3TeO6Cl3", "space_group": "P6_3/m", "property": "relaxed structure and formation energy", "method": {"name": "r²SCAN", "program": "dft", "known_error": "On oxides and halides in our tests, it missed measured formation enthalpies by 0.07 eV per atom and volumes by 1% on average. Its competing phases and elements may have used any of our builds. Put on one zero, their energies agreed within 0.13 meV per atom in nine of ten, but about one magnetic run in fifty ended in another state."}, "notes": ["A learned potential took the relaxation's first steps, and DFT finished it. No distortion of lower symmetry was looked for, except any that an order of spins or orbitals brings, so the crystal may be unstable against one.", "The values with spin–orbit coupling rest on a further run, with no atom moved. All the others leave it out.", "The hull is built from a list of measured and predicted phases of these elements, in the same method. Most of those were relaxed by a learned potential and then loosely by DFT, which in a few left the potential's cell as it was.", "The formation energy is relative to double hcp La, trigonal Te, Cl₂ molecules and O₂ molecules.", "Our list of phases has no other structure of this formula, so none was compared.", "The gap in r²SCAN is typically 20 to 30% too narrow, by our tests."], "structure": {"cell": {"a": 9.491, "c": 5.5}, "sites": [["La", "6h", 0.4039, 0.0885, 0.25], ["Te", "2c", "1/3", "2/3", 0.25], ["Cl", "6h", 0.046, 0.803, 0.25], ["O", "12i", 0.162, 0.5261, 0.0215]], "relaxed_in": "r²SCAN", "before_relaxation": {"source": "a guess, made by putting other elements into another crystal's structure, and relaxing or resizing it with learned potentials", "space_group": "P6_3/m", "cell": {"a": 9.475, "c": 5.475}, "sites": [["La", "6h", 0.4037, 0.0903, 0.25], ["Te", "2c", "1/3", "2/3", 0.25], ["Cl", "6h", 0.0475, 0.8068, 0.25], ["O", "12i", 0.1615, 0.5246, 0.0191]]}}, "values": {"formation_energy_eV_per_atom": -2.8, "energy_above_hull_meV_per_atom": 0, "cohesive_energy_eV_per_atom": 5.49, "band_gap_eV": 3.45, "gap_is_direct": false, "least_direct_gap_eV": 3.55, "density_g_per_cm3": 5.78, "volume_Å3_per_atom": 16.5, "magnetic_order": "none", "formation_energy_with_spin_orbit_eV_per_atom": -2.796, "band_gap_with_spin_orbit_eV": 3.46, "least_direct_gap_with_spin_orbit_eV": 3.53, "dimensions_of_bonding": 3, "is_polar": false, "nearest_neighbours_Å": {"Te–O": 1.96, "La–O": 2.46, "La–Cl": 2.98}, "neighbours": {"La": "6 O (2 at 2.46, 2 at 2.54 and 2 at 2.72 Å) and 4 Cl (1 at 2.98, 2 at 3.07 and 1 at 3.11 Å)", "Te": "6 O at 1.96 Å [TeO₆ trigonal prism]", "Cl": "4 La (1 at 2.98, 2 at 3.07 and 1 at 3.11 Å)", "O": "1 Te at 1.96 Å and 3 La (1 at 2.46, 1 at 2.54 and 1 at 2.72 Å)"}, "lowest_mixture_of_other_formulas": [{"formula": "La2TeO6", "space_group": "P2_12_12_1", "share_of_atoms": 0.692, "formation_energy_eV_per_atom": -2.741, "structure_is_from": "the Materials Project"}, {"formula": "LaCl3", "space_group": "P6_3/m", "share_of_atoms": 0.308, "formation_energy_eV_per_atom": -2.794, "structure_is_from": "the Materials Project"}], "energy_above_that_mixture_meV_per_atom": -43}, "notes_on_the_results": {"notes": ["Through its 4 Cl and 6 O, La shares faces with 4 La, edges with 4 La and 3 Te, and corners with 4 La. Through its 6 O, Te shares edges with 9 La.", "The relaxed crystal is itself among the listed phases, one built by analogy with a form of La₃WO₆Cl₃.", "No moments survive from a start with parallel spins.", "The band gap is indirect, from K to Γ. The least direct gap lies at Γ."]}, "run_times": {"relaxation_and_ground_state": ["The learned potential PET-MAD, first guess at the structure, which DFT may not use (26 atoms): 11 s on 4 vCPUs (AMD EPYC).", "r²SCAN single point, 2 runs (26 atoms): 18 s (36 k-points) and 34 s (45 k-points, spin-polarised) on 4 vCPUs (Intel Xeon).", "r²SCAN single point (26 atoms, 112 k-points): 11 s on 16 vCPUs (Intel Xeon).", "r²SCAN relaxation (26 atoms, 45 k-points, 6 steps): 18 s on 16 vCPUs (Intel Xeon).", "r²SCAN single point with band energies, 2 runs (26 atoms, 36 k-points): 16 s (bands at 18 k-points) and 25 s (bands at 54 k-points) on 16 vCPUs (Intel Xeon).", "r²SCAN+SOC single point with band energies (26 atoms, 36 k-points, bands at 10 k-points): 43 s on 16 vCPUs (Intel Xeon).", "Together these used 34 vCPU-minutes."]}}